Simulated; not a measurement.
{"formula": "TbCoSn2", "space_group": "P-1", "property": "plasma frequency and Fermi velocity", "method": {"name": "r²SCAN", "program": "Our DFT code and BoltzTraP2 26.3.1", "known_error": "In our tests on 28 metals, its plasma frequencies missed the measured ones by 13% in the median and were mostly too high, most of all in the magnets Fe and FeSn, at 1.7 and 2.6 times the measured."}, "notes": ["BoltzTraP2 interpolated the bands from 7202 irreducible k-points. The sums over the Fermi surface are at 300 K, without spin–orbit coupling. The plasma frequency is Drude's, unscreened. All electrons are taken to have one mean free path λ, which isn't calculated. Correlations that make electrons heavier are left out.", "These are the figures of the magnetic order that is given, and can change much with that order.", "The remaining notes are on the crystal's structure and ground state.", "Tb is calculated as trivalent, with its 4f electrons held in the core, so their moment and levels are left out. Its PAW file is pslibrary's, regenerated with an added f projector that was set by agreement with VASP.", "r²SCAN puts the magnetic metals Cr, Fe and Co too low in energy beside many of their compounds, so one that has been made can seem unstable, most of all where that element is among its competing phases.", "The ground state's values with spin–orbit coupling are our DFT code's without it, plus the changes that VASP finds in r²SCAN, since our DFT code can't add it with our PAW files that hold 4f electrons in the core."], "caution": "The crystal's structure or ground state is in some doubt; see the notes after the results.", "structure": {"cell": {"a": 4.354, "b": 4.378, "c": 9.363, "alpha": 98.03, "beta": 90, "gamma": 90.35}, "sites": [["Tb", "2i", 0.2494, 0.1862, 0.2376], ["Co", "2i", 0.2502, 0.3048, 0.6516], ["Sn", "2i", 0.2504, 0.3439, 0.9154], ["Sn", "2i", 0.2501, 0.7552, 0.4998]], "relaxed_in": "r²SCAN", "starting_structure": "a calculated one from the Materials Project"}, "values": {"plasma_frequency_eV": 1.83, "rms_fermi_velocity_1e5_m_per_s": 3.17, "resistivity_times_mean_free_path_1e-16_ohm_m2": 50.1, "lowest_plasma_frequency_eV": 1.33, "highest_plasma_frequency_eV": 2.17, "resistivity_times_mean_free_path_along_best_axis_1e-16_ohm_m2": 37.1, "resistivity_times_mean_free_path_along_worst_axis_1e-16_ohm_m2": 82.2}, "ground_state": {"method": "r²SCAN", "program": "our DFT code", "energy_above_hull_meV_per_atom": 90, "magnetic_order_without_4f_moments": "antiferromagnetic"}, "notes_on_the_results": {"notes": ["The plasma frequency is 2.17 eV at 10° from the normal to the ac plane, 1.89 at 12° from a and 1.33 at 7° from c, with a root mean square of 1.83. On their own k-mesh, these sums have 0.28 states per eV and atom at the Fermi level.", "The resistivity times λ is 37.1 × 10⁻¹⁶ Ω m² at 14° from the normal to the ac plane, 48.2 at 16° from a and 82.2 at 8° from c, with a harmonic mean of 50.1.", "The remaining notes are on the crystal's structure and ground state.", "The crystal's structure is within 0.1 Å of space group P2_1/m.", "The crystal's relaxation began in space group Cmcm with 8 atoms in the primitive cell, and didn't keep that symmetry.", "Another structure of this formula, one from Alexandria in space group Cmcm, lies 12 meV per atom below the crystal.", "Only some starts reach its moments, and DFT often gives such a metal moments that the real one lacks, so this one's may not be real."]}, "run_times": {"this_property": ["Our DFT code, r²SCAN single point with band energies, 26 runs (16 atoms, 280 k-points, spin-polarised): from 50 s (bands at 122 k-points) to 2.6 min (bands at 554 k-points) on 16 vCPUs (AMD EPYC), summing to 50 min.", "BoltzTraP2, band interpolation and Boltzmann transport, 4 runs (16 atoms): from 5 s (16 bands, 122 irreducible k-points) to 37 s (16 bands, 2,378 irreducible k-points) on 4 vCPUs (Intel Xeon), summing to 54 s.", "BoltzTraP2, band interpolation and Boltzmann transport (16 atoms, 16 bands, 7,202 irreducible k-points): 2.5 min on 32 vCPUs (AMD EPYC).", "Together these used 15 vCPU-hours."]}}